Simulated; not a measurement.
{"formula": "Li4VBr6F", "space_group": "Cm", "property": "altermagnetism and spin splitting", "method": {"name": "r²SCAN+U+rVV10 (U = 1 eV on V)", "program": "dft", "known_error": "Its classing of a given order agreed with a second analysis for all 137 antiferromagnets in our tests, so it is as sure as the calculated order and structure."}, "notes": ["These values belong to the calculated collinear order, which may well not be the real one, and another order would have others.", "In the calculated order, spins are opposed in half of the V–V pairs at 7.24 Å and in all at 7.34 Å. The real crystal's pattern can be another.", "The remaining notes are on the crystal's structure and ground state.", "In our tests on five chlorides and bromides, the gap in r²SCAN with a U was up to 1.5 eV too narrow. We have tested no fluoride, whose gap may be several eV too narrow.", "r²SCAN+U+rVV10 can choose the wrong magnetic order, or give one to a crystal that really has none.", "With a U, an order of the d orbitals can distort a crystal far more than it really does."], "caution": "The crystal's structure or ground state is in some doubt; see the notes after the results.", "values": {"is_altermagnet": false, "largest_spin_moment_within_a_sphere_μB": 1.84}, "structure": {"cell": {"a": 12.415, "b": 7.452, "c": 7.339, "beta": 124.62}, "sites": [["Li", "2a", 0, 0, 0], ["Li", "2a", 0.1868, 0, 0.8992], ["Li", "4b", 0.281, 0.1937, 0.3319], ["V", "2a", 0.4509, 0, 0.918], ["Br", "2a", 0.2126, 0, 0.5817], ["Br", "2a", 0.6823, 0, 0.2596], ["Br", "4b", 0.3923, 0.2443, 0.0941], ["Br", "4b", 0.4971, 0.2425, 0.7229], ["F", "2a", 0.1861, 0, 0.1489]], "relaxed_in": "r²SCAN+U+rVV10 (U = 1 eV on V)", "starting_structure": "a calculated one, made by putting other elements into a structure from the Materials Project or the Crystallography Open Database and relaxing it with the learned potential PET-OMat"}, "ground_state": {"method": "r²SCAN+U+rVV10", "program": "dft", "energy_above_hull_meV_per_atom": 61, "magnetic_order": "antiferromagnetic", "kind_of_order_is_decided_in_this_method": false}, "notes_on_the_results": {"notes": ["It isn't an altermagnet, since a translation takes one spin's atoms to the other's, which makes the two spins' bands the same at every k-point. None of the orders that were searched is one.", "The remaining notes are on the crystal's structure and ground state.", "The crystal's relaxation began in space group F-43m with 12 atoms in the primitive cell, and didn't keep that symmetry.", "The magnetic order is undecided, since the lowest states are too close to rank with confidence. The spins lie 7.2 Å or more apart and hardly couple, so they would be paramagnetic at all but the lowest temperatures.", "The gap depends on the order: in r²SCAN+U+rVV10 and on the same k-points, another state, with a net moment of 2.0 μB per formula unit, has a gap that is 0.15 eV narrower."]}}